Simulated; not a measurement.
{"film": "amorphous In–Ga–Zn oxide (In:Ga:Zn = 3:1:1)", "defect": "one H in an oxygen vacancy", "method": "Plane-wave PAW DFT in VASP 6.6.1, with the potentials In_d, Ga_d_GW, Zn, O and H, at 450 eV, in a periodic amorphous cell of about 72 metal atoms, made self-consistent at the one k-point (¼, ¼, ¼). Each run begins with a rough one in PBEsol, which in a charged cell gives a BRMIX warning, as it starts from neutral atoms. Every run is a single point at a structure that r²SCAN relaxed in our DFT code, in a cell that a learned potential had quenched. A defect's structure is a minimum from a search about one site. It needn't be the lowest there, nor its charge the stable one. The cell has one defect for about 100 O, and a uniform background cancels any charge. Its O are matched to the perfect film's by the least movement, which also names any vacant site, and a distance from the defect is from the nearest of that site and its H. r²SCAN and LAK are meta-GGAs, and HSE06 is a screened hybrid. A shift is a core electron's binding energy, as XPS sees it, less its element's mean in the perfect cell. An initial-state shift has no hole, and is that of the depth of r²SCAN's 1s level, for the metals too. A shift with the hole comes from the cost in total energy of taking an electron from one atom's O 1s, In 3d, Ga 2p or Zn 2p shell and out of the cell, while the valence electrons relax, without spin, and the atoms and the other core electrons are held. That cost less the 1s level's depth is set against its mean over eight O, or two atoms of that metal, drawn at random from the perfect cell, and the difference is added to the initial-state shift. A defect's cell is aligned with the perfect one on the levels of the half of the atoms that lie furthest from the defect. The atoms described are any hydroxyl's O, the nearest metal to any H on metal and, where electrons are trapped, the nearby metal or pair of metals whose spheres gain most s electrons in r²SCAN. Beside an H, those must also match the metals that hold the electrons in our DFT code. If that leaves no O or no metal, the most changed one is added, which is that within 4 Å whose 1s level the defect moves most, up or down. In, Ga and Zn count as bonded to O within 2.65, 2.35 and 2.5 Å, and to H within 2.45, 2.2 and 2.25, and H to O within 1.3.", "film's_making": "The film is modelled by 8 cubic, periodic and stoichiometric cells of 168 atoms, with no surface and no hydrogen of their own. A learned potential cooled each from a melt, at 10 K/ps from 1,900 to 700 K, at no pressure. r²SCAN relaxed the cells to zero pressure, though a cube keeps a shear stress of about 1 GPa, and aged them: it put a vacancy (neutral, and +2) or a proton at each O, or a hydride beside each metal atom, relaxed, undid that and relaxed again, and kept any form that was over 0.04 eV lower with no O–O or metal–metal bond. A wider search can still find lower ones. A sputtered or ALD film isn't made so, and its structure may differ.", "known_errors": "An initial-state shift can have the wrong sign beside a defect: in our first 450 or so defects, r²SCAN's hole added 0.4 to 1.0 eV at a hydroxyl, and took 0.3 to 1.0 eV from a metal with trapped electrons, 0.2 ± 0.1 from a hydride's metal and 0.1 ± 0.2 from an O beside a vacancy. Beside a charged defect that was alone, with no free carriers, the shifts would be roughly 0.2 eV higher for each positive charge and lower for each negative one, which can be 100% of them, and that isn't added. The few drawn atoms leave the zero of the shifts with a hole unsure by about 0.04 eV, or 8% of a shift of 0.5 eV. In five defects' cells, a cutoff of 600 eV or four k-points moved r²SCAN's shifts by at most 0.01 eV, or 2% of their mean size. Between gases, such shifts were within about 5% of those of PySCF with all electrons, though each metal had only two or three gases. No larger cell was tried, and no second code has repeated a film.", "lab_check": "Against hydroxyls' measured O 1s shifts in eight crystalline hydroxides and oxyhydroxides, r²SCAN's were 14% (0.16 eV) off on average, mostly too small, which passes our bar of 25%. LAK's and HSE06's were 12% off. In amorphous InGaZnO₄, ZnGa₂O₄ and ZnAl₂O₄, seven separations of O 1s from a metal's line, less the same in that metal's own oxide, were 92% (0.23 eV) off in r²SCAN, which misses that bar, though the sources themselves scatter by 0.1 to 0.3 eV. The shifts of metal–metal bonds in GaSe and InSe had the right sign and were 33% too small, but are too few for a test. No shift at a vacancy or a hydride was checked.", "series": "XPS shifts: single H atoms in oxygen vacancies in amorphous In–Ga–Zn oxide (In:Ga:Zn = 3:1:1)", "cell": {"name": "cell 5, site 99", "atoms_with_no_defect": "In42 Ga14 Zn14 O98", "side_Å": 13.07, "film's_density_g/cm³": 6.27}, "charge": "+1", "hydrogen_is": "H on metal", "metals_about_the_vacant_site_in_the_perfect_film": "In3Zn", "atoms_within_4_Å_of_the_defect_or_described_below,_by_their_numbers_in_this_cell,_xyz_in_Å": "the vacant site: -0.39 -1.57 0.48; H 167: 0.00 0.00 0.00; In 34: -1.02 0.30 1.50; O 120: 0.34 -1.19 2.21; In 16: 1.67 -1.11 0.55; Zn 61: -0.42 -3.17 2.03; In 40: -0.46 -3.22 -1.28; O 163: 0.39 0.88 -2.22; O 139: 0.18 -4.11 0.50; O 166: 1.49 -2.04 -1.31; O 112: -1.90 -0.33 -1.85; O 111: -2.49 -2.94 -0.69; O 89: -2.91 -0.47 1.01; O 143: 2.81 0.60 0.31; In 6: 1.99 1.72 -1.20; Ga 44: -3.04 -1.14 -0.66; O 77: -0.60 2.36 1.73; O 136: -2.10 -2.67 2.78; Ga 53: -1.38 1.54 -2.41; O 79: -1.96 2.62 -0.98; In 14: 1.12 -0.83 -3.22; O 122: 2.94 -1.95 1.97; O 158: 1.28 3.45 -0.33; O 147: -0.44 -2.43 -3.25; O 81: 0.31 -3.52 3.84; In 9: 1.65 -1.77 3.86", "atoms": [{"line": "O 1s of atom 120", "is": "the most changed O within 4 Å", "neighbours_(and_how_many_O_each_metal_has)": "Zn at 2.12 Å (4 O), In at 2.12 Å (4 O), In at 2.14 Å (4 O), In at 2.18 Å (6 O)", "from_the_defect_Å": 1.92, "in_the_perfect_film": "In at 2.08 Å (5 O), In at 2.12 Å (6 O), In at 2.26 Å (5 O)", "moved_from_there_Å": 1.11, "initial-state_shift_in_r²SCAN_eV": 0.16, "of_which_the_change_from_the_perfect_film_eV": 0.73, "shift_with_the_hole_eV": {"r²SCAN": -0.05, "LAK": -0.05, "HSE06": -0.04}}, {"line": "In 3d of atom 34", "is": "the nearest metal to an H on metal", "neighbours": "O at 2.10, 2.11, 2.14 and 2.20 Å; H at 1.83 Å; nearest metal In at 3.18 Å", "from_the_defect_Å": 1.83, "in_the_perfect_film": "O at 2.08, 2.11, 2.15, 2.18 and 2.22 Å; nearest metal In at 3.14 Å", "moved_from_there_Å": 0.25, "initial-state_shift_in_r²SCAN_eV": 0.32, "of_which_the_change_from_the_perfect_film_eV": 0.1, "shift_with_the_hole_eV": {"r²SCAN": 0.14, "LAK": 0.12, "HSE06": 0.16}}], "other_atoms_within_4_Å": {"columns": "the atom (and its neighbours), its distance from the defect in Å, its initial-state shift in r²SCAN, and the change in that from the perfect film, in eV", "rows": ["In 16 (4 O and 1 H, was 5 O) 2.09 0.25 0.52", "Zn 61 (4 O) 2.23 -0.03 0.14", "In 40 (5 O, was 6 O) 2.41 0.37 0.48", "O 163 (In2Ga) 2.41 -0.38 -0.09", "O 139 (InZn2) 2.60 0.32 0.64", "O 166 (In3Zn) 2.64 0.74 0.59", "O 112 (InGa2) 2.67 -0.17 0.13", "O 111 (In2Ga) 2.77 0.32 0.35", "O 89 (In2Ga) 2.80 0.03 0.15", "O 143 (In2Zn) 2.89 0.17 0.12", "In 6 (5 O) 2.89 0.00 0.07", "Ga 44 (4 O) 2.91 -0.20 0.09", "O 77 (In4) 2.99 0.29 0.00", "O 136 (In3Zn) 3.07 -0.39 -0.06", "Ga 53 (5 O) 3.18 0.13 -0.02", "O 79 (InGa2) 3.42 -0.04 0.05", "In 14 (6 O) 3.51 0.52 0.14", "O 122 (In3) 3.66 -0.07 0.15", "O 158 (In3) 3.69 -0.04 0.04", "O 147 (In4) 3.83 0.39 0.10", "O 81 (In3Zn) 3.95 -0.34 -0.13", "In 9 (6 O) 3.95 0.09 0.26"]}, "initial-state_shifts_in_r²SCAN_of_the_cell's_97_O": {"mean_change_from_the_perfect_film_of_the_15_within_4_Å_eV": 0.18, "greatest_eV": {"here": 0.74, "at_the_same_sites_in_the_perfect_film": 0.72}, "number_over_+0.8_eV": {"here": 0, "at_the_same_sites_in_the_perfect_film": 0}}, "rough_addition_to_the_shifts_beside_the_defect_if_it_were_alone,_with_no_background_or_free_carriers,_as_a_point_charge_in_the_film's_calculated_static_permittivity_eV": 0.18, "mean_seconds_for_one_hole_on_16_vCPUs,_with_the_last_two_starting_from_r²SCAN's_orbitals": {"the start in PBEsol": 192, "r²SCAN": 342, "LAK": 418, "HSE06": 2030}, "run_times": ["r²SCAN ground state, with core levels and field gradients, in VASP, 2 runs (168 atoms): 849 to 1,169 s each on 16 vCPUs (AMD EPYC).", "single points with a core hole in r²SCAN, then LAK, then HSE06, in VASP, 2 runs (168 atoms): 2,589 to 3,379 s each on 16 vCPUs (AMD EPYC, Intel Xeon).", "LAK ground state, with core levels and field gradients, in VASP (168 atoms): 537 s on 16 vCPUs (AMD EPYC).", "HSE06 ground state, with core levels and field gradients, in VASP (168 atoms): 4,142 s on 16 vCPUs (AMD EPYC)."]}